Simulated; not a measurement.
{"formula": "ScAsO3", "space_group": "R3m", "property": "effective masses", "method": {"name": "r²SCAN without spin–orbit coupling or phonons, as the bare bands' conductivity masses, averaged over each edge's carriers at 300 K", "program": "Our DFT code and BoltzTraP2 26.3.1", "known_error": "In our tests against HSE06 with spin–orbit coupling, r²SCAN's mean masses were 8% off for the electrons of 12 semiconductors and 13% off for the holes of nine, which were mostly too light."}, "notes": ["A carrier's mass is the harmonic mean over directions.", "The distance to the next band is the least at one k-point, among the states within 0.1 eV of the edge.", "Coordinates of k are in the reciprocal axes of the conventional cell.", "The remaining notes are on the crystal's structure and ground state.", "The gap in r²SCAN is typically 20 to 30% too narrow, by our tests."], "caution": "Some of these results are doubtful; see the notes after them.", "structure": {"cell": {"a": 5.748, "c": 7.619}, "sites": [["Sc", "3a", 0, 0, 0], ["As", "3a", 0, 0, 0.3626], ["O", "9b", 0.1857, 0.8143, 0.8915]], "relaxed_in": "r²SCAN", "starting_structure": "a calculated one, made by putting other elements into a structure from the Materials Project or the Crystallography Open Database and relaxing it with the learned potential PET-OMat"}, "values": {"electron_mass_mₑ": 1.4, "electron_masses_by_direction_mₑ": {"in the ab plane": 1.1, "along c": 2.2}, "electron_density_of_states_mass_mₑ": 2.7, "effective_density_of_conduction_states_at_300_K_per_cm3": 1.1e+20, "conduction_bottom_at": "zone-boundary point k = (0.5, 0, 0.5)", "distance_to_the_next_conduction_band_eV": 0.38, "hole_mass_mₑ": 2.4, "hole_masses_by_direction_mₑ": {"in the ab plane": 1.8, "along c": 6.0}, "hole_density_of_states_mass_mₑ": 2.9, "effective_density_of_valence_states_at_300_K_per_cm3": 1.2e+20, "valence_top_at": "zone-boundary point k = (0, 0, 1.5)", "distance_to_the_next_valence_band_eV": 0.52}, "ground_state": {"method": "r²SCAN", "program": "our DFT code", "energy_above_hull_meV_per_atom": 29, "magnetic_order": "none"}, "notes_on_the_results": {"notes": ["HSE06 puts the valence top near k = (0.34, 0.3, 0.42), so the holes' masses may differ from these.", "The remaining notes are on the crystal's structure and ground state.", "An estimate puts this formula's other structure higher. It rests on a stored DFT result in VASP's r²SCAN, shifted by a fit to the scale of our DFT code's r²SCAN. Only the shift depends on a structure that a learned potential relaxed."]}, "run_times": {"this_property": ["Our DFT code, r²SCAN single point with band energies, 5 runs (5 atoms, 112 k-points): from 7 s (bands at 88 k-points) to 15 s (bands at 320 k-points) on 4 vCPUs (AMD EPYC), summing to 58 s.", "BoltzTraP2, band interpolation and Boltzmann transport (5 atoms, 4 bands, 467 irreducible k-points): 11 s on 4 vCPUs (Intel Xeon).", "Together these used 4.6 vCPU-minutes."]}}